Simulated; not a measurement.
{"formula": "NiRhIr4", "space_group": "P4/mmm", "property": "plasma frequency and Fermi velocity", "method": {"name": "r²SCAN", "program": "The DFT code and BoltzTraP2 26.3.1", "known_error": "In our tests on 28 metals, its plasma frequencies missed the measured ones by 13% in the median and were mostly too high, most of all in the magnets Fe and FeSn, at 1.7 and 2.6 times the measured."}, "notes": ["BoltzTraP2 interpolated the bands from 598 irreducible k-points. The sums over the Fermi surface are at 300 K, without spin–orbit coupling. The plasma frequency is Drude's, unscreened. All electrons are taken to have one mean free path λ, which isn't calculated. Correlations that make electrons heavier are left out."], "values": {"plasma_frequency_eV": 7.81, "rms_fermi_velocity_1e5_m_per_s": 5.81, "resistivity_times_mean_free_path_1e-16_ohm_m2": 4.94, "lowest_plasma_frequency_eV": 6.94, "highest_plasma_frequency_eV": 8.21, "resistivity_times_mean_free_path_along_best_axis_1e-16_ohm_m2": 4.47, "resistivity_times_mean_free_path_along_worst_axis_1e-16_ohm_m2": 6.26}, "structure": {"cell": {"a": 2.701, "c": 11.131}, "sites": [["Ni", "1a", 0, 0, 0], ["Rh", "1d", 0.5, 0.5, 0.5], ["Ir", "2g", 0, 0, 0.3258], ["Ir", "2h", 0.5, 0.5, 0.157]], "relaxed_in": "r²SCAN", "starting_structure": "a calculated one from the Alexandria database"}, "ground_state": {"method": "r²SCAN", "program": "dft", "energy_above_hull_meV_per_atom": 30, "magnetic_order": "none"}, "notes_on_the_results": {"notes": ["The plasma frequency is 8.21 eV in the ab plane and 6.94 along c, with a root mean square of 7.81. On their own k-mesh, these sums have 0.94 states per eV and atom at the Fermi level.", "The resistivity times λ is 4.47 × 10⁻¹⁶ Ω m² in the ab plane and 6.26 along c, with a harmonic mean of 4.94."]}, "run_times": {"this_property": ["r²SCAN single point with band energies, 4 runs (6 atoms, 600 k-points): from 13 s (bands at 98 k-points) to 29 s (bands at 320 k-points) on 4 vCPUs (AMD EPYC), summing to 85 s.", "r²SCAN single point with band energies (6 atoms, 600 k-points, bands at 598 k-points): 7 s on 16 vCPUs (AMD EPYC).", "BoltzTraP2, band interpolation and Boltzmann transport, 3 runs (6 atoms, 13 bands): from 12 s (98 irreducible k-points) to 20 s (598 irreducible k-points) on 4 vCPUs (AMD EPYC), summing to 50 s.", "Together these used 11 vCPU-minutes."]}}